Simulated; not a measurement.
{"formula": "Mg5MnSb4", "space_group": "P3m1", "property": "Bader charges", "method": {"name": "r²SCAN+rVV10, with Bader's analysis of the density", "program": "our DFT code", "known_error": "In our tests on over 100 crystals, our DFT code's and VASP's mean charges of an element differed by 0.01 e in the median, and by about 0.3 e at most, in perchlorates, where our DFT code's match a calculation with all the electrons."}, "notes": ["Sites are numbered by element in the order of the structure's list, and are given only where an element's atoms differ by 0.05 e or more.", "A Bader charge is not an oxidation state: in a salt it's usually smaller, and in an alloy it also counts how the atoms share the space.", "Our own script averages the atoms' charges, and gives any maximum of the density on a bond between two like atoms of a non-metal or metalloid to those atoms.", "The values leave out spin–orbit coupling.", "The remaining notes are on the crystal's structure and ground state.", "A non-collinear magnetic order, of which none was calculated, may be lower.", "Without a U, the gap in r²SCAN+rVV10 of a compound with moments on an open d shell can be several times too narrow.", "With spin–orbit coupling a gap in r²SCAN+rVV10 is usually too narrow, so it needn't be nearer the real one than the gap without.", "r²SCAN+rVV10 can choose the wrong magnetic order, or give one to a crystal that really has none."], "caution": "The crystal's structure or ground state is in some doubt; see the notes after the results.", "values": {"mean_charges_e": {"Mg": 1.58, "Mn": 0.7, "Sb": -2.15}, "charges_of_unlike_sites_e": {"Mg1": 1.56, "Mg2": 1.57, "Mg3": 1.61, "Mg4": 1.61, "Mg5": 1.56, "Sb1": -1.75, "Sb2": -2.36, "Sb3": -2.36, "Sb4": -2.13}, "mean_basin_volumes_Å3": {"Mg": 7.4, "Mn": 17.8, "Sb": 49.9}}, "structure": {"cell": {"a": 4.518, "c": 14.376}, "sites": [["Mg", "1a", 0, 0, 0], ["Mg", "1a", 0, 0, 0.4973], ["Mg", "1b", "1/3", "2/3", 0.1856], ["Mg", "1b", "1/3", "2/3", 0.6814], ["Mg", "1c", "2/3", "1/3", 0.8667], ["Mn", "1c", "2/3", "1/3", 0.3681], ["Sb", "1a", 0, 0, 0.2998], ["Sb", "1a", 0, 0, 0.796], ["Sb", "1c", "2/3", "1/3", 0.0708], ["Sb", "1c", "2/3", "1/3", 0.5664]], "relaxed_in": "r²SCAN+rVV10", "starting_structure": "a calculated one from the Alexandria database"}, "ground_state": {"method": "r²SCAN+rVV10", "program": "our DFT code", "energy_above_hull_meV_per_atom": 27, "magnetic_order": "antiferromagnetic"}, "notes_on_the_results": {"notes": ["The remaining notes are on the crystal's structure and ground state.", "In its magnetic order, a distortion shifts atoms by up to 0.02 Å, which is averaged out in the structure that is given."]}, "run_times": {"this_property": ["Our DFT code, r²SCAN+rVV10 single point with Bader charges (20 atoms, 80 k-points, spin-polarised): 74 s on 16 vCPUs (AMD EPYC)."]}}